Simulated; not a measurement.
{"property": "core-level binding energies and their shifts (XPS)", "surface": "amorphous Si₃N₄ with 4.3 NH₂ and 4.3 NH per nm²", "species": "AlMe2Cl (chlorodimethylaluminium), adsorbed whole. Its Al is bonded to 1 N of the surface. It accepts 2 hydrogen bonds.", "structure_from": "r²SCAN+rVV10 in our DFT code relaxed it, after a search with a learned potential. It's the lowest structure found in which the adsorbate stays whole, and its reactions, which may lead lower, weren't searched for. In that functional it lies at -1.98 eV from the clean slab and the free adsorbate.", "series": ["Core levels after adsorption of the methylaluminium chlorides on amorphous Si₃N₄ with 4.3 NH₂ and 4.3 NH per nm², changing the number of Cl", "Core levels after adsorption of compounds of Al on amorphous Si₃N₄ with 4.3 NH₂ and 4.3 NH per nm², changing the ligands", "Core levels after adsorption of AlMe2Cl on NHx-ended silicon nitride, changing its form and face"], "slab": "The slab was cut from a glass that learned NEP potentials quenched from the melt, and that r²SCAN+rVV10 relaxed to zero stress. Its lower part is held, and the cut bonds there are capped with H. The learned PET-MAD-S 1.6 annealed both the glass and the slab's top, and r²SCAN+rVV10 then chose among several forms. Here its cell has 31 Si, 46 N, 34 H, Al, 2 C and Cl in all, on 1.16 nm², which makes 0.86 of the added species per nm². This is one patch of 1.2 nm² of one glass, whose sites differ from each other and from other patches'. Its top has tetrahedra that share an edge, which may be unusually reactive. The clean face is metastable, as a rearranged form of a slab of 105 atoms lies about 2.9 eV lower in r²SCAN+rVV10.", "definition": "A binding energy is the energy that takes one electron out of that atom's core shell, with the other electrons relaxed and the nuclei held, as in the main line of an X-ray photoelectron spectrum (XPS). It counts from the clean face's vacuum level, with the substrate's own lines held where they are on the clean face, as spectra are aligned in practice. A measured spectrum counts from the sample's Fermi level, and so lies several eV lower, so it's the distances between the lines here, the substrate's included, that compare with one. A shift is this line less the other, so that a positive one is a higher binding energy. Its initial-state part is the change in the depth of the shell's Kohn–Sham level without a hole, and its final-state part is the rest, which is negative where the hole is better screened. Satellites, multiplets and vibrations are left out.", "method": "Plane-wave PAW DFT in VASP 6.6.1, in r²SCAN, HSE06 and PBEsol, all on that one structure, with a cutoff of 450 eV, real-space projectors, Gaussian smearing of 0.05 eV, the Γ point, and the Coulomb kernel cut off across the vacuum. The PAW files are Si_GW, N_GW, H, Al_GW, C and Cl_GW. Each energy is the difference of two self-consistent total energies, with and without the hole (ΔSCF). The hole is spherical and has no spin, and the rest of the core is frozen. The runs have no spin. The electron leaves the slab. Our own classical correction turns the thin slab, with a hole in every cell, into a thick solid with one hole. It treats the hole as a charge in a layered dielectric (after Komsa and Pasquarello, Phys. Rev. Lett. 110, 095505, 2013), whose permittivity is the slab's own answer to a field in r²SCAN. With a hole the bands' fillings are held, with few or no empty bands, so VASP's warnings of too few bands and of their order are expected. The energy is minimised until a step gains under 3 meV, or for at most 16 steps (twice, if those still gain over 30), in PBEsol from the ground state's orbitals, and then in each other functional from the last one's. That aims at the state which grows out of the ground state, though where the hole pulls an empty level down, electrons can drift into it. Charges are Bader's, from critic2, and count the hole's own. They're only a rough guide to a shift, since a hole makes its atom's basin swell, and the border between two atoms of one element moves easily. So a species' gain of Bader electrons overstates what the hole draws from the slab, most of all where its atom is bonded to the surface. A bond here is a distance within about 0.4 Å of the sum of two covalent radii.", "scale": "The calculation gives only differences, so each functional is made to match one measured line of each element, which no shift depends on: Al 2p3/2 at 72.7 eV from the Fermi level in aluminium (as given by Preobrajenski et al., 2021), with HSE06 made to match r²SCAN on AlCl3 gas instead; Cl 2p3/2 at 207.39 eV in HCl gas (as given by Beach, 1985); C 1s at 290.84 eV in CH4 gas (as given by Wang and Chong, 2025); N 1s at 405.52 eV in NH3 gas (as given by Jana and Herbert, 2023); Si 2p3/2 at 107.1 eV in SiH4 gas (our estimate from the 107.3 eV that Ozaki et al., 2016 give for Si 2p, which we take for the doublet's centre). ", "known_errors": "Our lab check was on OH, water and small molecules on oxides, half of them on TiO₂. r²SCAN missed 14 measured shifts between two lines of one element in one sample by 0.30 eV on average, or 11% of their mean size (HSE06 by 0.31 eV and PBEsol by 0.29 eV), and by 1.1 at most, and had the right sign in 14 of the 14 of 0.2 eV or more. It missed 4 distances between lines of unlike elements by 0.34 eV on average, or 0.16% (HSE06 by 0.26 eV and PBEsol by 0.53 eV), and by 0.5 at most. That met our own marks. It had no case like this one, with such a species on this sort of substrate, so these values' errors may be larger. The scale of Al is set in a metallic crystal, and carries over to other materials less well. On such scales r²SCAN's binding energies of gases were off from measurements by -0.1 to +0.1 eV for Sn, -1.2 to -0.3 eV for Ti, -1.1 to -0.3 eV for Cr, +0.3 to +0.4 eV for Fe and +0.2 to +0.9 eV for Co (at most 0.3%), and no other element was tested. A distance between such a line and another element's has that error too, and shifts between like compounds should be surer. On the molecules by which we chose the PAW files, r²SCAN's shifts differed on average from those of all-electron PySCF, whose whole core relaxes, by 0.15 eV for Al (6%; 6 molecules; 0.09 eV in the final-state part alone), 0.09 eV for Cl (3%; 7 molecules; 0.03 eV in the final-state part alone), 0.05 eV for C (1%; 10 molecules; 0.03 eV in the final-state part alone), 0.04 eV for N (1%; 8 molecules; 0.02 eV in the final-state part alone) and 0.18 eV for Si (7%; 6 molecules; 0.11 eV in the final-state part alone). In tests on a few insulators and semiconductors, a line moved by 0.03 eV on average and 0.16 at most with the holes twice as far apart, at the same coverage (21 holes, in PBEsol); by 0.03 eV on average and 0.10 at most with a thicker slab (9 holes, in PBEsol); by 0.01 eV on average and 0.08 at most with a finer k-mesh (15 holes, in PBEsol); by 0.03 eV on average and 0.13 at most with a cutoff of 600 eV and exact projectors (9 holes, in r²SCAN). Between our thin slabs of one compound, the distance of the substrate's own lines from each other varies by up to about 0.4 eV (0.7 in SrTiO₃). No shift of a surface species from a free molecule was checked against measurements, and such a one also has the error of the face's vacuum level. The lines are for this coverage, and include the field of the species in the other cells. In three PBEsol tests outside metals, a quarter of the coverage moved a line by 0.14 to 0.37 eV, or 14 to 27% of the species' change to the vacuum level. A line also depends on its structure: bonds 0.02 Å shorter moved one molecule's Hf 4f by 0.22 eV.", "substrate": {"about": "Its own lines are of a hole on one atom near the clean slab's middle, which is only 5 Å under its outermost atoms, moved by their initial-state shifts to the mean of that element's atoms there.", "binding_energy_eV": {"Si 2p3/2": {"r²SCAN": 105.23, "HSE06": 105.27, "PBEsol": 105.11}, "N 1s": {"r²SCAN": 401.02, "HSE06": 401.07, "PBEsol": 401.17}}, "standard_deviation_of_those_atoms'_levels_in_r²SCAN_eV": {"Si": 0.29, "N": 0.36}, "electronic_permittivity_in_the_slab's_middle_in_r²SCAN": 4.1, "change_of_the_vacuum_level_from_the_clean_face's_in_r²SCAN_eV": 1.11}, "lines": [{"line": "Al 2p3/2", "atom": "Al1", "which_is": "Al in AlMe2Cl, bonded to 2 C and Cl, and to N of the surface", "atoms_like_it_with_itself": 1, "bond_lengths_ang": {"C": [1.96, 1.97], "Cl": [2.22], "surface N": [1.97]}, "height_over_the_clean_face's_outermost_heavy_atom_ang": 0.9, "binding_energy_eV": {"r²SCAN": 77.02, "HSE06": 76.95, "PBEsol": 76.9}, "shifts": [{"from": "free AlMe2Cl's Al bonded to 2 C and Cl", "eV": {"r²SCAN": -3.44, "HSE06": -3.48, "PBEsol": -3.46}, "initial-state_part_in_r²SCAN_eV": -2.13, "final-state_part_in_r²SCAN_eV": -1.31}], "in_r²SCAN": {"bader_charge_without_and_with_the_hole_e": [2.33, 2.44], "species'_gain_of_bader_electrons_with_the_hole": 0.2, "correction_for_the_hole's_images_already_included_eV": 2.73}}, {"line": "Cl 2p3/2", "atom": "Cl2", "which_is": "Cl in AlMe2Cl, bonded to Al", "atoms_like_it_with_itself": 1, "bond_lengths_ang": {"Al": [2.22]}, "hydrogen_bonds": ["accepted from N, 2.34 Å from the H", "accepted from N, 2.47 Å from the H"], "height_over_the_clean_face's_outermost_heavy_atom_ang": 0.8, "binding_energy_eV": {"r²SCAN": 202.74, "HSE06": 202.7, "PBEsol": 202.76}, "shifts": [{"from": "free AlMe2Cl's Cl bonded to Al", "eV": {"r²SCAN": -2.61, "HSE06": -2.63, "PBEsol": -2.6}, "initial-state_part_in_r²SCAN_eV": -1.34, "final-state_part_in_r²SCAN_eV": -1.27}], "in_r²SCAN": {"bader_charge_without_and_with_the_hole_e": [-0.84, -0.02], "species'_gain_of_bader_electrons_with_the_hole": 0.11, "correction_for_the_hole's_images_already_included_eV": 2.7}}, {"line": "C 1s", "atom": "C3", "which_is": "C in AlMe2Cl, bonded to 3 H and Al", "atoms_like_it_with_itself": 2, "bond_lengths_ang": {"H": [1.09, 1.09, 1.1], "Al": [1.96]}, "height_over_the_clean_face's_outermost_heavy_atom_ang": 1.9, "binding_energy_eV": {"r²SCAN": 287.07, "HSE06": 287.1, "PBEsol": 287.15}, "shifts": [{"from": "free AlMe2Cl's C bonded to 3 H and Al", "eV": {"r²SCAN": -2.84, "HSE06": -2.84, "PBEsol": -2.84}, "initial-state_part_in_r²SCAN_eV": -1.87, "final-state_part_in_r²SCAN_eV": -0.97}], "in_r²SCAN": {"bader_charge_without_and_with_the_hole_e": [-0.69, -1.35], "species'_gain_of_bader_electrons_with_the_hole": 0.08, "range_of_the_like_atoms'_initial-state_shifts_from_this_one_eV": [0.0, 0.13], "correction_for_the_hole's_images_already_included_eV": 2.89}}, {"line": "N 1s", "atom": "N4", "which_is": "surface N bonded to H and 2 Si, and to Al of the species", "atoms_like_it_with_itself": 1, "bond_lengths_ang": {"H": [1.03], "Si": [1.82, 1.83], "species Al": [1.97]}, "height_over_the_clean_face's_outermost_heavy_atom_ang": -0.9, "binding_energy_eV": {"r²SCAN": 402.22, "HSE06": 402.29, "PBEsol": 402.26}, "shifts": [{"from": "the substrate's own line", "eV": {"r²SCAN": 1.2, "HSE06": 1.21, "PBEsol": 1.09}, "initial-state_part_in_r²SCAN_eV": 1.0, "final-state_part_in_r²SCAN_eV": 0.2}], "in_r²SCAN": {"bader_charge_without_and_with_the_hole_e": [-2.06, -1.66], "correction_for_the_hole's_images_already_included_eV": 2.42}}], "agreement_of_the_functionals": {"shifts_whose_sign_they_agree_on": 4, "shifts_whose_sign_they_disagree_on": 0, "their_mean_span": "0.05 eV, or 2% of the shifts' mean size"}, "clean_face's_top_atoms'_binding_energies_in_r²SCAN_eV": ["N bonded to 2 H and Si, 1.0 Å deep: 402.50", "N bonded to H and 2 Si, 2.2 Å deep: 401.38", "N bonded to 3 Si, 3.2 Å deep: 400.43", "N bonded to 3 Si, 3.0 Å deep: 401.13"], "structure": {"about": "In Å, with z along the outward normal. The atoms with lines are numbered, and the rest of the species and the slab's nearest atoms follow.", "cell_ang": [[10.728, 0.0, 0.0], [0.593, 10.854, 0.0], [0.0, 0.0, 22.0]], "atoms": ["Al1 0.00 0.00 0.00", "Cl2 -1.50 1.63 -0.10", "C3 1.58 0.60 0.98", "N4 0.56 -0.38 -1.85", "H 2.09 1.43 0.49", "H 2.32 -0.21 1.08", "H 1.34 0.92 2.00", "C -0.91 -1.67 0.52", "H -0.18 -2.43 0.84", "H -1.48 -2.12 -0.30", "H -1.60 -1.53 1.35", "H 0.82 -1.37 -1.71", "Si 1.81 0.42 -2.92", "Si -0.46 -0.38 -3.37", "H -2.92 1.92 -1.94", "H 0.28 3.29 -0.49", "H -3.47 -0.79 -0.94", "N 0.58 0.78 -4.06", "H 1.80 3.87 -0.26", "N 0.01 -1.86 -4.06", "H -2.45 -3.56 -2.45", "H 0.72 -4.27 -1.03", "N 2.67 -0.96 -3.61", "H -1.90 4.29 -1.29", "N 2.55 1.89 -2.40", "N 1.03 3.84 -0.91", "N -4.00 -1.24 -1.67", "N -2.12 -0.07 -3.36", "N -2.38 -2.91 -3.23", "H -4.49 -2.04 -1.28", "N 1.13 -3.79 -1.82", "N -3.18 2.27 -2.86", "Si 1.61 -1.88 -4.65", "Si -3.17 -1.41 -3.16", "H 2.07 -3.49 -1.56"]}, "run_times": ["the ground state of a slab in VASP, in PBEsol and then r²SCAN and then HSE06, with its answer to a field (115 atoms): 659 s on 16 vCPUs (Intel Xeon).", "a core hole of a slab in VASP, in PBEsol and then r²SCAN and then HSE06, 4 runs (115 atoms): 306 to 398 s each on 16 vCPUs (AMD EPYC, Intel Xeon)."]}